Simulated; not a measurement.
{"formula": "TbMgSn", "space_group": "I4/mmm", "property": "surface energy and work function", "of": {"face": "(1 0 1)", "termination": "half a plane of Mg, with Tb at 0.70 Å beneath it as cut"}, "method": {"name": "r²SCAN on a slab", "program": "our DFT code", "known_error": "In our r²SCAN tests, work functions were 0.2 eV too low on average and up to 0.7 (37 faces of 16 crystals), and five elements' mean surface energies within 21% of measurement; compounds' are untested."}, "notes": ["The surface stress is rough: in our test on one face of a metal, it went from 0.8 to 1.9 N/m with the mesh and the thickness.", "The cut leaves half of one plane on each side, and a face that ends in a whole plane can have very different values.", "The cut breaks 11.0 Tb–Mg (3.44 Å), 11.0 Tb–Sn (3.15 Å), 5.5 Mg–Mg (3.11 Å) and 5.5 Mg–Sn (3.08 Å) bonds per nm², for the two new faces together.", "The slab is bare and stoichiometric. A learned potential (PET-OMat) chose its cut and starting positions, from which r²SCAN relaxed it. A reconstruction may have been missed, and no other thickness was tried.", "The values leave out spin–orbit coupling.", "The remaining notes are on the crystal's structure and ground state.", "Tb is calculated as trivalent, with its 4f electrons held in the core, so their moment and levels are left out. Its PAW file is pslibrary's, regenerated with an added f projector that was set by agreement with VASP.", "The ground state's values with spin–orbit coupling are our DFT code's without it, plus the changes that VASP finds in r²SCAN, since our DFT code can't add it with our PAW files that hold 4f electrons in the core."], "caution": "The crystal's structure or ground state is in some doubt; see the notes after the results.", "values": {"surface_energy_J_per_m2": 1.34, "work_function_eV": 3.26, "tensile_surface_stress_averaged_over_directions_N_per_m": 0.4, "outer_atoms_move_out_from_slab_middle_A": {"Mg": -0.04}}, "structure": {"cell": {"a": 4.398, "c": 15.897}, "sites": [["Tb", "4e", 0, 0, 0.166], ["Mg", "4c", 0, 0.5, 0], ["Sn", "4e", 0, 0, 0.3641]], "relaxed_in": "r²SCAN", "starting_structure": "a calculated one from the Materials Project", "slab": {"atoms": 48, "thickness_A": 17.0, "surface_cell": {"a": 4.4, "b": 16.49, "gamma": 90.0}}}, "ground_state": {"method": "r²SCAN", "program": "our DFT code", "energy_above_hull_meV_per_atom": 0, "magnetic_order_without_4f_moments": "none"}, "notes_on_the_results": {"notes": ["Another cut of this face gives 1.34 J/m², as the mean of its two sides.", "The remaining notes are on the crystal's structure and ground state.", "Learned potentials relaxed some other structures of this formula and put them higher, and DFT didn't calculate them, so one may still be lower."]}, "run_times": {"this_property": ["The learned potential PET-OMat, first guess at the structure, which DFT may not use (6 atoms): 10 s on 4 vCPUs (AMD EPYC).", "The learned potential PET-OMat, screening and relaxations of candidate slabs, 3 runs (at most 112 atoms): from 40 s (1 face) to 2.6 min (12 faces) on 16 vCPUs (AMD EPYC), summing to 4.1 min.", "Our DFT code, r²SCAN relaxation in a fixed cell, 5 runs (cell with vacuum): from 12 s (12 atoms, 81 k-points, 4 steps) to 74 s (48 atoms, 27 k-points, 5 steps) on 16 vCPUs, summing to 4.6 min.", "Our DFT code, r²SCAN single point, 4 runs: from 30 s (12 atoms, 169 k-points, cell with vacuum) to 61 s (6 atoms, 1,456 k-points) on 4 vCPUs (AMD EPYC), summing to 2.9 min.", "Our DFT code, r²SCAN single point, 6 runs: from 30 s (12 atoms, 756 k-points) to 1.9 min (60 atoms, 36 k-points, cell with vacuum) on 16 vCPUs (AMD EPYC), summing to 7.6 min.", "Together these used 4.5 vCPU-hours.", "These runs were for 5 cuts of its faces together."]}}